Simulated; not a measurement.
{"formula": "Al2O3", "space_group": "C2/m", "property": "vacancy", "of": {"defect": "O vacancy", "site": ["O", "4i", 0.4952, 0, 0.7573], "charge": 0}, "method": {"name": "r²SCAN supercell, relaxed in a fixed cell", "program": "dft", "known_error": "In 25 pure metals the vacancy's energy was 0.3 eV from the measured one on average and up to 1.1 eV off, and O's in twelve oxides 0.8 eV and up to 1.9; no alloy or metallic compound was checked, and of magnetic compounds only two oxides, whose O vacancies were 0.3 and 0.9 eV too high."}, "notes": ["It is in a supercell of 100 atoms that repeats every 10.2 Å.", "In the compound the chemical potential of O is at most its element's, and wherever it is lower, the vacancy costs less by as much.", "Only the neutral defect was calculated, though in a crystal with a gap a charged one may cost less.", "An element's sites are numbered in the order in which the structure lists them.", "The remaining notes are on the crystal's structure and ground state.", "A real form can lie above another if it is made at high pressure or temperature. DFT can also misrank two forms, as r²SCAN puts rutile above anatase, and hcp Co above bcc.", "The gap in r²SCAN is typically 20 to 30% too narrow, by our tests."], "values": {"formation_energy_with_its_atom_put_in_its_element_eV": 6.78, "the_same_with_no_atom_moved_eV": 7.12, "element_as": "O₂ molecules", "change_of_net_moment_muB": 0.0}, "structure": {"cell": {"a": 11.809, "b": 2.91, "c": 5.62, "beta": 104.05}, "sites": [["Al", "4i", 0.0904, 0, 0.2957], ["Al", "4i", 0.342, 0, 0.1828], ["O", "4i", 0.1606, 0, 0.6089], ["O", "4i", 0.1735, 0, 0.067], ["O", "4i", 0.4952, 0, 0.7573]], "relaxed_in": "r²SCAN", "starting_structure": "a measured one from the Crystallography Open Database"}, "ground_state": {"method": "r²SCAN", "program": "dft", "energy_above_hull_meV_per_atom": 21, "magnetic_order": "none"}, "notes_on_the_results": {"notes": ["Of the sites that DFT relaxed, the cheapest is O3.", "Relaxing moves the nearest atoms: 3 Al by between 0.15 Å inwards and 0.07 Å outwards.", "The crystal's gap in r²SCAN is 5.55 eV, and the vacancy leaves 2.0 electrons in it, about 1.5 eV above the valence band.", "A learned potential (PET-OMat) gave DFT its first guesses, and found no other low minimum by pushing the atoms around this vacancy. Also relaxed: O1, 0.32 eV higher (its largest move is Al's 0.19 Å and its highest filled level lies about 1.9 eV above the valence band); O2, 0.53 eV higher (its largest move is Al's 0.18 Å and its highest filled level lies about 1.9 eV above the valence band).", "The remaining notes are on the crystal's structure and ground state.", "The crystal lies 21 meV per atom above another structure of this formula, a measured one (COD 2300448) in space group R-3c."]}, "run_times": {"this_property": ["The learned potential PET-OMat, relaxations of a supercell with a vacancy (99 atoms, 3 defect positions): 3.4 min on 16 vCPUs (AMD EPYC).", "r²SCAN relaxation in a fixed cell, 6 runs (9 k-points): from 20 s (99 atoms, 6 steps) to 40 s (99 atoms, 10 steps) on 16 vCPUs (AMD EPYC), summing to 3.0 min.", "r²SCAN single point, 14 runs (99 atoms): from 17 s (9 k-points) to 44 s (9 k-points, spin-polarised) on 16 vCPUs (AMD EPYC), summing to 7.1 min.", "r²SCAN single point, 2 runs (10 atoms): 6 s (90 k-points) and 8 s (160 k-points) on 4 vCPUs (AMD EPYC).", "Together these used 3.6 vCPU-hours.", "Its runs, timed or not, include those on the perfect crystal, but not any shared ones behind its element's energy."]}}